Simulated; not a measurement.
{"formula": "Pd2Cu3", "space_group": "C2/m", "property": "optical response and colour of a metal", "method": {"name": "r²SCAN", "program": "dft", "known_error": "In our tests on 21 metals, its reflectance near 633 nm missed the measured one by 4 percentage points in the median, but by 19 to 28 in copper, TiN and AuAl₂, and in an earlier test by 38 in VN."}, "notes": ["The spectrum is that of independent particles, without local fields or spin–orbit coupling. The free electrons' damping isn't calculated, but taken as 0.1 eV. The transitions between bands are smeared by 0.1 eV, and their lifetimes, which would smooth peaks and dips, are left out.", "A reflectance is a flat surface's at normal incidence, and the colour is that of its mirror reflection in daylight. They and ε are means over polarisations. The film is free-standing and has that mean ε, and the sunlight is AM1.5G. The sphere is far smaller than the wavelength, and a value for a range is a mean over photon energy.", "r²SCAN puts the filled d bands of Cu too high, so any transitions from them begin too low, in a true metal by some tenths of an eV.", "The lowest plasmon is taken as the first energy at which ε₁ rises through zero with an ε₂ under 2, or under 5 if that zero is sharp."], "structure": {"cell": {"a": 8.21, "b": 3.757, "c": 5.813, "beta": 133.76}, "sites": [["Pd", "4i", 0.4077, 0, 0.2002], ["Cu", "2a", 0, 0, 0], ["Cu", "4i", 0.1974, 0, 0.5943]], "relaxed_in": "r²SCAN", "starting_structure": "a calculated one from the Alexandria database"}, "values": {"unscreened_plasma_energy_of_free_electrons_eV": 5.89, "least_unscreened_plasma_energy_over_polarisations_eV": 5.5, "polarisation_of_plasmon_and_onset": "in the direction in which the crystal conducts best", "lowest_plasmon_eV": null, "interband_onset_eV": null, "reflectance_percent": {"450 nm": 54, "550 nm": 60, "633 nm": 64, "650 nm": 65}, "permittivity_at_633_nm": {"ε1": -9.3, "ε2": 17}, "interband_ε2": {"0.5 eV": 31, "0.75 eV": 29, "1 eV": 35, "1.25 eV": 30, "1.5 eV": 25, "2 eV": 16, "3 eV": 11, "5 eV": 5.5}, "plasmonic_quality_−ε1/ε2_at_633_nm": 0.54, "colour_CIELAB": {"L*": 82, "a*": 1, "b*": 6, "C*": 6}, "sunlight_absorbed_by_an_opaque_piece_percent": 34, "daylight_through_a_10_nm_film_percent": 28, "width_of_hyperbolic_range_eV": 0.0, "absorption_of_a_small_sphere_in_water_um2_per_um3": {"400 to 700 nm": 20, "700 to 1350 nm": 4.5}, "mean_interband_ε2_from_800_to_2500_nm": 30}, "ground_state": {"method": "r²SCAN", "program": "dft", "energy_above_hull_meV_per_atom": 13, "magnetic_order": "none"}, "notes_on_the_results": {"notes": ["The free electrons' plasma energy is 5.89 eV (6.5 at 6° from a, 5.7 nearly perpendicular to the ab plane and 5.5 along b). The plasmon is given for light polarised in the direction in which the crystal conducts best. That polarisation's ε₁ first rises through zero at 7.49 eV, but with an ε₂ of 2.4 that is too damped to count as a plasmon. With such a loss a zero counts only if its width is under a fifth of its energy, and this one's width is 4.97 eV. That polarisation has no plasmon up to 24 eV.", "For light polarised in the direction in which the crystal conducts best, the ε₂ of the transitions between bands is already over 1 at 0.3 eV, the lowest energy that is looked at, so no onset is given.", "The absorption of a small sphere of it in water has no strong, clear peak between 0.5 and 5 eV, but rises to 76 μm² per μm³ by 5 eV. The sphere's plasmon needs ε₁ near −3.5 and a small ε₂.", "From 7.46 eV to 7.57 eV, ε₁ is negative for one polarisation and positive for another. But to count as hyperbolic it has to be larger in size than ε₂ in both, and no such range is 0.05 eV wide. Within that stretch it comes nearest at 7.52 eV, where ε is −0.06 + 2.6i perpendicular to the ab plane and 0.04 + 2.5i along b."]}, "run_times": {"this_property": ["r²SCAN single point with independent-particle optics (5 atoms, 1,008 k-points, 504-point k-mesh for the optics, 80 bands, k·p interpolation between the k-points): 2.2 min on 4 vCPUs (AMD EPYC)."]}}